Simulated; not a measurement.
{"formula": "CsRhTeO6", "space_group": "P312", "property": "magnetocrystalline anisotropy and orbital moments", "method": {"name": "r²SCAN with spin–orbit coupling, in the projected form, by second variation, and then self-consistently", "program": "dft", "known_error": "Our tests hardly cover such a crystal, and so don't give its error. r²SCAN has no unique form for spins that can tilt. On 60 random magnets with small cells, in the DFT code but with older PAW data and coarser k-meshes, the spin–orbit part in its multicollinear form, which we trust less, differed from the projected form's by a median of 21%, and had the other sign for 6."}, "notes": ["These values belong to the calculated collinear order, which may well not be the real one, and another order would have others.", "With 4d and 5d ions we have set three insulators against measurements, whose sizes are uncertain by a factor of two or three. For SrRu₂O₆ and NaOsO₃ r²SCAN gave the measured easy axis, but a smaller size, by up to about five times, or fifteen with canting left out. For (NH₄)₂ReF₆, with rubidium standing in for its ammonium, it gave about twice the size that a powder's susceptibility suggests, and the other sign.", "The anisotropy is for 0 K, and includes the dipolar energy. We haven't tested the orbital moments against measurements.", "The remaining notes are on the crystal's structure and ground state.", "The magnetic orders were compared without spin–orbit coupling, which is strong on Rh, and can change which is lowest.", "r²SCAN can choose the wrong magnetic order, or give one to a crystal that really has none."], "caution": "The crystal's structure or ground state is in some doubt; see the notes after the results.", "values": {"anisotropy_constant_MJ_per_m3": -4.45, "anisotropy_energy_meV_per_magnetic_atom": -4.4, "easy_plane_at_right_angles_to": "c", "direction_is_clear_of_the_known_error": null, "orbital_moments_μB": {"spins along c": {"Rh": 0.007, "O": 0.006}, "spins along a": {"Rh": 0.049, "O": 0.005}}}, "structure": {"cell": {"a": 5.208, "c": 6.8}, "sites": [["Cs", "1a", 0, 0, 0], ["Rh", "1d", "1/3", "2/3", 0.5], ["Te", "1f", "2/3", "1/3", 0.5], ["O", "6l", 0.3912, 0.0018, 0.6626]], "relaxed_in": "r²SCAN", "starting_structure": "a calculated one from the Alexandria database"}, "ground_state": {"method": "r²SCAN", "program": "dft", "energy_above_hull_meV_per_atom": 28, "magnetic_order": "antiferromagnetic"}, "notes_on_the_results": {"notes": ["In the calculated order, spins are opposed in 2/3 of the Rh–Rh pairs at 5.21 Å and in none at 6.80 Å. The real crystal's pattern can be another.", "These values may be far off, even in sign, since it is an insulator whose Rh has 3 of one spin's d orbitals, and 1 of the other's, over 80% full. If its 4d or 5d ion has four d electrons, as its orbitals' occupations suggest, spin–orbit coupling may really cancel the moment.", "Spin–orbit coupling is added to the collinear state by second variation, and then self-consistently. In r²SCAN the spin moments within atomic spheres are Rh ±0.87, O ±0.12 μB. Without spin–orbit coupling, and on a rough k-mesh, the gap is about 0.6 eV. With the coupling, the narrowest in the self-consistent runs is 0.51 eV.", "The spins come out lying in the plane at right angles to c. Along c they cost 4.43 meV per magnetic atom more, so K = −4.45 MJ/m³. Within the plane, a is easier than [120] by 0.06 meV per magnetic atom. The order has less symmetry than the crystal, and this is for the domain whose spins are reversed by the shortest step along [110] and kept by that along a.", "In meV per magnetic atom, the energy along a less that along c is made of −4.45 from spin–orbit coupling in second variation, +0.02 from making it self-consistent and +0.00 from the dipolar fields between the atoms (without a sample's shape). Half the change in each element's spin–orbit energy is Cs +0.04, Rh −5.08, Te +0.18, O +0.07. That splits what two elements cause together equally between them, and would add up to the first part if second order were exact.", "Orbital moments are means over a site's atoms, projected on orthogonalised (Löwdin) atomic orbitals, in second variation, and positive where parallel to the atom's spin.", "The dipolar part is summed over the spin density of the run without spin–orbit coupling. It leaves out each atom's field on itself, taking an atom to be all the points that lie nearest to it.", "In its projected form, r²SCAN sees the spin density only along the direction that is being tested, so a tilt of the spins away from that direction has no exchange field.", "The finest k-mesh has 480 points, with a smearing of 0.05 eV. The directions are compared by their free energies at that smearing. The PAW data and the cutoff, of 594 eV, are the defaults of the DFT code.", "The remaining notes are on the crystal's structure and ground state.", "Without a U, the gap in r²SCAN of a compound with moments on an open d shell can be several times too narrow."]}, "run_times": {"this_property": ["r²SCAN single point (18 atoms, 60 k-points, spin-polarised): 22 s on 16 vCPUs (Intel Xeon).", "NumPy and SciPy, dipolar sum over the spin density: 8 s on 16 vCPUs (Intel Xeon).", "r²SCAN single point with force-theorem magnetic anisotropy, continued from the converged state (18 atoms, 60 k-points, 480-point k-mesh for the non-self-consistent bands, spin-polarised): 5.3 min on 16 vCPUs (Intel Xeon).", "r²SCAN+SOC single point, 4 runs (18 atoms, 480 k-points, non-collinear): 6.3 to 6.9 min each on 16 vCPUs (Intel Xeon), summing to 27 min.", "Together these used 8.7 vCPU-hours."]}}